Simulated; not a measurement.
{"series": "Hf0.5Zr0.5O2 with 1 Si on cation sites and n uncompensated anion vacancies, in a cell of 32 formula units, stress-free", "what_changes": "the number n", "about": "These values are gathered from the members' own records, and the series may have further members that aren't given here. A pair of members is compared in the methods that have both. The methods disagree on it if two put it in opposite orders, each by more than any stated margin, and it's otherwise too close to tell if one is within that margin. Signs are counted likewise. A percentage is null where the mean size is within the margin. Agreement between methods doesn't show that they're right.", "quantities": [{"quantity": "the monoclinic (P2₁/c) phase's energy over the polar phase's, in meV per formula unit", "methods_and_checks": ["DFT, from structures that the learned potential PET-MAD proposed. Each semilocal functional has its own relaxations, and any other method is a single point on those of r²SCAN+rVV10. The nearest checks against measurements follow, for r²SCAN+rVV10. The tetragonal phase's energy over the monoclinic's at 0 K, against the heats of that change in hot HfO2 and ZrO2: 28% too high on 2 values (mark 30%); the change is 98% off. This missed our marks. Whether the dopants with which one lab found a high remanent polarisation (Y, La, Sr, Ba, Nd, Sm and Er) favour polar over monoclinic HfO2, at 6.25%, more than those with a low one (Al, Ga, In, Mg, Co and Ni): 42 of 42 pairs go the right way. This met our marks. The order within either group wasn't tested. Which way HfO2's phases move with more Y, Sr, Ba, Mg or Ce, against experiment: 5 of 6 go the right way. This met our marks. The wrong one is Mg's."], "members": [{"member": "n = 0 (Zr16Hf15SiO64)", "r²SCAN+rVV10": -33.7, "r²SCAN": -52.2, "PBEsol": -53.5, "LDA": -40.8, "HSE06": -66.0}, {"member": "n = 1 (Zr16Hf15SiO63)", "r²SCAN+rVV10": -24.9, "r²SCAN": -39.7, "PBEsol": -39.5, "LDA": -30.3, "HSE06": -49.4}, {"member": "n = 2 (Zr16Hf15SiO62)", "r²SCAN+rVV10": -19.6, "r²SCAN": -36.2, "PBEsol": -34.9, "LDA": -23.3, "HSE06": -46.2}], "agreement": {"margin": 2.0, "all methods": {"on_each_member's_sign": {"agree": 3, "disagree": 0}, "on_each_pair's_order": {"agree": 3, "disagree": 0}}, "r²SCAN against r²SCAN+rVV10": {"on_each_member's_sign": {"agree": 3, "disagree": 0}, "on_each_pair's_order": {"agree": 3, "disagree": 0}, "mean_difference": -16.6, "mean_absolute_difference_as_percent_of_the_mean_size": 63.8, "mean_absolute_difference_in_changes_between_members_as_percent_of_their_mean_size": 26.2}, "PBEsol against r²SCAN+rVV10": {"on_each_member's_sign": {"agree": 3, "disagree": 0}, "on_each_pair's_order": {"agree": 3, "disagree": 0}, "mean_difference": -16.6, "mean_absolute_difference_as_percent_of_the_mean_size": 63.6, "mean_absolute_difference_in_changes_between_members_as_percent_of_their_mean_size": 36.9}, "LDA against r²SCAN+rVV10": {"on_each_member's_sign": {"agree": 3, "disagree": 0}, "on_each_pair's_order": {"agree": 3, "disagree": 0}, "mean_difference": -5.4, "mean_absolute_difference_as_percent_of_the_mean_size": 20.7, "mean_absolute_difference_in_changes_between_members_as_percent_of_their_mean_size": 24.1}, "HSE06 against r²SCAN+rVV10": {"on_each_member's_sign": {"agree": 3, "disagree": 0}, "on_each_pair's_order": {"agree": 3, "disagree": 0}, "mean_difference": -27.8, "mean_absolute_difference_as_percent_of_the_mean_size": 106.6, "mean_absolute_difference_in_changes_between_members_as_percent_of_their_mean_size": 55.3}}}, {"quantity": "the tetragonal (P4₂/nmc) phase's energy over the polar phase's, in meV per formula unit", "methods_and_checks": ["DFT, from structures that the learned potential PET-MAD proposed. Each semilocal functional has its own relaxations, and any other method is a single point on those of r²SCAN+rVV10. The nearest checks against measurements follow, for r²SCAN+rVV10. The tetragonal phase's energy over the monoclinic's at 0 K, against the heats of that change in hot HfO2 and ZrO2: 28% too high on 2 values (mark 30%); the change is 98% off. This missed our marks. Whether the dopants with which one lab found a high remanent polarisation (Y, La, Sr, Ba, Nd, Sm and Er) favour polar over monoclinic HfO2, at 6.25%, more than those with a low one (Al, Ga, In, Mg, Co and Ni): 42 of 42 pairs go the right way. This met our marks. The order within either group wasn't tested. Which way HfO2's phases move with more Y, Sr, Ba, Mg or Ce, against experiment: 5 of 6 go the right way. This met our marks. The wrong one is Mg's."], "members": [{"member": "n = 0 (Zr16Hf15SiO64)", "note": "Its own record lists a doubt. Of the Hf and Zr that could have eight bonds in the tetragonal cell, fewer keep them in r²SCAN (52%) than in r²SCAN+rVV10 (100%). So that cell has distorted there, and part of the difference between the functionals is one of structure.", "r²SCAN+rVV10": 5.5, "PBEsol": 7.7, "LDA": -4.3, "HSE06": 4.8}, {"member": "n = 1 (Zr16Hf15SiO63)", "r²SCAN+rVV10": 9.1, "r²SCAN": 13.5, "PBEsol": 15.2, "LDA": 0.7, "HSE06": 13.0}, {"member": "n = 2 (Zr16Hf15SiO62)", "note": "Its own record lists a doubt. Of the Hf and Zr that could have eight bonds in the tetragonal cell, fewer keep them in r²SCAN (52%) than in r²SCAN+rVV10 (100%). So that cell has distorted there, and part of the difference between the functionals is one of structure.", "r²SCAN+rVV10": 18.3, "PBEsol": 24.8, "LDA": 11.3, "HSE06": 20.6}]}, {"quantity": "the polar phase's gap, in eV", "methods_and_checks": ["DFT, from structures that the learned potential PET-MAD proposed. Each semilocal functional has its own relaxations, and any other method is a single point on those of r²SCAN+rVV10. The gap counts a defect's level. The nearest checks against measurements follow. The HSE06 gap, against a film of Hf0.5Zr0.5O2: 6% too high on 1 value (mark 10%). This met our marks."], "members": [{"member": "n = 0 (Zr16Hf15SiO64)", "r²SCAN+rVV10": 4.45, "r²SCAN": 4.44, "PBEsol": 3.89, "LDA": 3.91, "HSE06": 5.59}, {"member": "n = 1 (Zr16Hf15SiO63)", "r²SCAN+rVV10": 2.27, "r²SCAN": 2.26, "PBEsol": 1.9, "LDA": 1.83, "HSE06": 2.96}, {"member": "n = 2 (Zr16Hf15SiO62)", "r²SCAN+rVV10": 1.6, "r²SCAN": 1.56, "PBEsol": 1.33, "LDA": 1.33, "HSE06": 2.15}], "agreement": {"margin": 0.03, "all methods": {"on_each_member's_sign": {"agree": 3, "disagree": 0}, "on_each_pair's_order": {"agree": 3, "disagree": 0}}, "r²SCAN against r²SCAN+rVV10": {"on_each_member's_sign": {"agree": 3, "disagree": 0}, "on_each_pair's_order": {"agree": 3, "disagree": 0}, "mean_difference": -0.02, "mean_absolute_difference_as_percent_of_the_mean_size": 0.7, "mean_absolute_difference_in_changes_between_members_as_percent_of_their_mean_size": 1.1}, "PBEsol against r²SCAN+rVV10": {"on_each_member's_sign": {"agree": 3, "disagree": 0}, "on_each_pair's_order": {"agree": 3, "disagree": 0}, "mean_difference": -0.4, "mean_absolute_difference_as_percent_of_the_mean_size": 14.4, "mean_absolute_difference_in_changes_between_members_as_percent_of_their_mean_size": 10.2}, "LDA against r²SCAN+rVV10": {"on_each_member's_sign": {"agree": 3, "disagree": 0}, "on_each_pair's_order": {"agree": 3, "disagree": 0}, "mean_difference": -0.417, "mean_absolute_difference_as_percent_of_the_mean_size": 15.0, "mean_absolute_difference_in_changes_between_members_as_percent_of_their_mean_size": 9.5}, "HSE06 against r²SCAN+rVV10": {"on_each_member's_sign": {"agree": 3, "disagree": 0}, "on_each_pair's_order": {"agree": 3, "disagree": 0}, "mean_difference": 0.793, "mean_absolute_difference_as_percent_of_the_mean_size": 28.6, "mean_absolute_difference_in_changes_between_members_as_percent_of_their_mean_size": 20.7}}}, {"quantity": "the barrier to uniform reversal by the tetragonal structure, in meV per formula unit", "methods_and_checks": ["DFT, from structures that the learned potential PET-MAD proposed. Each semilocal functional has its own relaxations, and any other method is a single point on those of r²SCAN+rVV10. A barrier is its top over the starting state, so it leaves out the larger climb from any lower structure on the way. Barriers have no measured values. The nearest checks against measurements follow, for r²SCAN+rVV10. The steepest slope of a uniform reversal's energy against its polarisation, on the route where it's least, against the coercive fields along c of (111) HfO2 films with Ce, Y or Zr: 7.7 times as large on 5 values (mark 50%). This missed our marks. Films switch by nuclei and moving walls."], "members": [{"member": "n = 0 (Zr16Hf15SiO64)", "r²SCAN+rVV10": 28.4, "r²SCAN": 24.7, "PBEsol": 28.9, "LDA": 31.3, "HSE06": 20.9}, {"member": "n = 1 (Zr16Hf15SiO63)", "r²SCAN+rVV10": 39.0, "r²SCAN": 37.4, "PBEsol": 39.9, "LDA": 39.6, "HSE06": 34.2}, {"member": "n = 2 (Zr16Hf15SiO62)", "r²SCAN+rVV10": 39.5, "r²SCAN": 36.1, "PBEsol": 39.4, "LDA": 39.8, "HSE06": 32.8}], "agreement": {"margin": 2.0, "all methods": {"on_each_member's_sign": {"agree": 3, "disagree": 0}, "on_each_pair's_order": {"agree": 2, "disagree": 0, "too_close_to_tell": 1}}, "r²SCAN against r²SCAN+rVV10": {"on_each_member's_sign": {"agree": 3, "disagree": 0}, "on_each_pair's_order": {"agree": 2, "disagree": 0, "too_close_to_tell": 1}, "mean_difference": -2.9, "mean_absolute_difference_as_percent_of_the_mean_size": 8.1, "mean_absolute_difference_in_changes_between_members_as_percent_of_their_mean_size": 18.9}, "PBEsol against r²SCAN+rVV10": {"on_each_member's_sign": {"agree": 3, "disagree": 0}, "on_each_pair's_order": {"agree": 2, "disagree": 0, "too_close_to_tell": 1}, "mean_difference": 0.433, "mean_absolute_difference_as_percent_of_the_mean_size": 1.4, "mean_absolute_difference_in_changes_between_members_as_percent_of_their_mean_size": 9.0}, "LDA against r²SCAN+rVV10": {"on_each_member's_sign": {"agree": 3, "disagree": 0}, "on_each_pair's_order": {"agree": 2, "disagree": 0, "too_close_to_tell": 1}, "mean_difference": 1.27, "mean_absolute_difference_as_percent_of_the_mean_size": 3.6, "mean_absolute_difference_in_changes_between_members_as_percent_of_their_mean_size": 23.4}, "HSE06 against r²SCAN+rVV10": {"on_each_member's_sign": {"agree": 3, "disagree": 0}, "on_each_pair's_order": {"agree": 2, "disagree": 0, "too_close_to_tell": 1}, "mean_difference": -6.33, "mean_absolute_difference_as_percent_of_the_mean_size": 17.8, "mean_absolute_difference_in_changes_between_members_as_percent_of_their_mean_size": 24.3}}}, {"quantity": "the barrier to uniform reversal across the cation planes, in meV per formula unit", "methods_and_checks": ["DFT, from structures that the learned potential PET-MAD proposed. Each semilocal functional has its own relaxations, and any other method is a single point on those of r²SCAN+rVV10. A barrier is its top over the starting state, so it leaves out the larger climb from any lower structure on the way. Barriers have no measured values. The nearest checks against measurements follow, for r²SCAN+rVV10. The steepest slope of a uniform reversal's energy against its polarisation, on the route where it's least, against the coercive fields along c of (111) HfO2 films with Ce, Y or Zr: 7.7 times as large on 5 values (mark 50%). This missed our marks. Films switch by nuclei and moving walls."], "members": [{"member": "n = 0 (Zr16Hf15SiO64)", "r²SCAN+rVV10": 158.1, "r²SCAN": 171.3, "PBEsol": 158.1, "LDA": 153.6, "HSE06": 189.5}, {"member": "n = 1 (Zr16Hf15SiO63)", "r²SCAN+rVV10": 154.2, "r²SCAN": 153.4, "PBEsol": 141.8, "LDA": 138.4, "HSE06": 181.8}, {"member": "n = 2 (Zr16Hf15SiO62)", "r²SCAN+rVV10": 140.3, "r²SCAN": 150.4, "PBEsol": 140.7, "LDA": 138.7, "HSE06": 165.5}], "agreement": {"margin": 2.0, "all methods": {"on_each_member's_sign": {"agree": 3, "disagree": 0}, "on_each_pair's_order": {"agree": 2, "disagree": 0, "too_close_to_tell": 1}}, "r²SCAN against r²SCAN+rVV10": {"on_each_member's_sign": {"agree": 3, "disagree": 0}, "on_each_pair's_order": {"agree": 3, "disagree": 0}, "mean_difference": 7.5, "mean_absolute_difference_as_percent_of_the_mean_size": 5.3, "mean_absolute_difference_in_changes_between_members_as_percent_of_their_mean_size": 78.7}, "PBEsol against r²SCAN+rVV10": {"on_each_member's_sign": {"agree": 3, "disagree": 0}, "on_each_pair's_order": {"agree": 2, "disagree": 0, "too_close_to_tell": 1}, "mean_difference": -4.0, "mean_absolute_difference_as_percent_of_the_mean_size": 2.8, "mean_absolute_difference_in_changes_between_members_as_percent_of_their_mean_size": 71.9}, "LDA against r²SCAN+rVV10": {"on_each_member's_sign": {"agree": 3, "disagree": 0}, "on_each_pair's_order": {"agree": 2, "disagree": 0, "too_close_to_tell": 1}, "mean_difference": -7.3, "mean_absolute_difference_as_percent_of_the_mean_size": 4.8, "mean_absolute_difference_in_changes_between_members_as_percent_of_their_mean_size": 79.8}, "HSE06 against r²SCAN+rVV10": {"on_each_member's_sign": {"agree": 3, "disagree": 0}, "on_each_pair's_order": {"agree": 3, "disagree": 0}, "mean_difference": 28.1, "mean_absolute_difference_as_percent_of_the_mean_size": 18.6, "mean_absolute_difference_in_changes_between_members_as_percent_of_their_mean_size": 34.8}}}, {"quantity": "the polarisation that reverses by the tetragonal structure, in μC/cm²", "methods_and_checks": ["DFT, from structures that the learned potential PET-MAD proposed. Each semilocal functional has its own relaxations, and any other method is a single point on those of r²SCAN+rVV10. The nearest checks against measurements follow, for r²SCAN+rVV10. The polarisation by the tetragonal route, against spontaneous ones inferred from Y-doped HfO2 films: 12% off on 3 values (mark 20%). This met our marks. That polarisation, against √3 times the remanent one of (111) HfO2 films with Ce, Y or Zr: 2.1 times as large on 5 values (mark 20%); the changes are 46% off; 2 of 2 go the right way. This missed our marks. A remanent value counts only the part of a film that is polar and switches."], "members": [{"member": "n = 0 (Zr16Hf15SiO64)", "r²SCAN+rVV10": 50.1, "r²SCAN": 47.9, "PBEsol": 50.7, "LDA": 53.0}, {"member": "n = 1 (Zr16Hf15SiO63)", "r²SCAN+rVV10": 49.5, "r²SCAN": 47.3, "PBEsol": 50.2, "LDA": 52.5}, {"member": "n = 2 (Zr16Hf15SiO62)", "r²SCAN+rVV10": 51.5, "r²SCAN": 48.9, "PBEsol": 52.5, "LDA": 55.1}], "agreement": {"margin": 0.3, "all methods": {"on_each_member's_sign": {"agree": 3, "disagree": 0}, "on_each_pair's_order": {"agree": 3, "disagree": 0}}, "r²SCAN against r²SCAN+rVV10": {"on_each_member's_sign": {"agree": 3, "disagree": 0}, "on_each_pair's_order": {"agree": 3, "disagree": 0}, "mean_difference": -2.33, "mean_absolute_difference_as_percent_of_the_mean_size": 4.6, "mean_absolute_difference_in_changes_between_members_as_percent_of_their_mean_size": 20.0}, "PBEsol against r²SCAN+rVV10": {"on_each_member's_sign": {"agree": 3, "disagree": 0}, "on_each_pair's_order": {"agree": 3, "disagree": 0}, "mean_difference": 0.767, "mean_absolute_difference_as_percent_of_the_mean_size": 1.5, "mean_absolute_difference_in_changes_between_members_as_percent_of_their_mean_size": 20.0}, "LDA against r²SCAN+rVV10": {"on_each_member's_sign": {"agree": 3, "disagree": 0}, "on_each_pair's_order": {"agree": 3, "disagree": 0}, "mean_difference": 3.17, "mean_absolute_difference_as_percent_of_the_mean_size": 6.3, "mean_absolute_difference_in_changes_between_members_as_percent_of_their_mean_size": 35.0}}}, {"quantity": "the polarisation that reverses across the cation planes, in μC/cm²", "methods_and_checks": ["DFT, from structures that the learned potential PET-MAD proposed. Each semilocal functional has its own relaxations, and any other method is a single point on those of r²SCAN+rVV10. The nearest checks against measurements follow, for r²SCAN+rVV10. The polarisation by the tetragonal route, against spontaneous ones inferred from Y-doped HfO2 films: 12% off on 3 values (mark 20%). This met our marks. That polarisation, against √3 times the remanent one of (111) HfO2 films with Ce, Y or Zr: 2.1 times as large on 5 values (mark 20%); the changes are 46% off; 2 of 2 go the right way. This missed our marks. A remanent value counts only the part of a film that is polar and switches."], "members": [{"member": "n = 0 (Zr16Hf15SiO64)", "r²SCAN+rVV10": 71.7, "r²SCAN": 73.2, "PBEsol": 71.3, "LDA": 71.0}, {"member": "n = 1 (Zr16Hf15SiO63)", "r²SCAN+rVV10": 69.9, "r²SCAN": 71.2, "PBEsol": 69.2, "LDA": 69.0}, {"member": "n = 2 (Zr16Hf15SiO62)", "r²SCAN+rVV10": 68.6, "r²SCAN": 70.0, "PBEsol": 68.4, "LDA": 68.3}], "agreement": {"margin": 0.3, "all methods": {"on_each_member's_sign": {"agree": 3, "disagree": 0}, "on_each_pair's_order": {"agree": 3, "disagree": 0}}, "r²SCAN against r²SCAN+rVV10": {"on_each_member's_sign": {"agree": 3, "disagree": 0}, "on_each_pair's_order": {"agree": 3, "disagree": 0}, "mean_difference": 1.4, "mean_absolute_difference_as_percent_of_the_mean_size": 2.0, "mean_absolute_difference_in_changes_between_members_as_percent_of_their_mean_size": 6.5}, "PBEsol against r²SCAN+rVV10": {"on_each_member's_sign": {"agree": 3, "disagree": 0}, "on_each_pair's_order": {"agree": 3, "disagree": 0}, "mean_difference": -0.433, "mean_absolute_difference_as_percent_of_the_mean_size": 0.6, "mean_absolute_difference_in_changes_between_members_as_percent_of_their_mean_size": 16.1}, "LDA against r²SCAN+rVV10": {"on_each_member's_sign": {"agree": 3, "disagree": 0}, "on_each_pair's_order": {"agree": 3, "disagree": 0}, "mean_difference": -0.633, "mean_absolute_difference_as_percent_of_the_mean_size": 0.9}}}]}